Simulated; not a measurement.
{"formula": "LaNiRuP2", "space_group": "I-4m2", "property": "electric field gradients and quadrupole couplings", "method": {"name": "r²SCAN", "program": "our DFT code", "known_error": "In our tests on 74 crystals, none a known magnet or with a U, 83 quadrupole couplings lay typically 10% from the measured ones, but small ones can be far off, and in four salts with nearly degenerate d orbitals Fe's Mössbauer splittings were mostly 1.6 to 3 times too large."}, "notes": ["The gradients are for atoms at rest. Vzz is the tensor's principal value of largest size. A coupling is the size of eQVzz/h, for the isotope's tabulated quadrupole moment Q (Stone, IAEA, INDC(NDS)-0833, 2021).", "The gradient at Ni is less sure than the known error says. In our repeats of gradients over 0.3 × 10²¹ V/m² that passed our other checks, our DFT code's and VASP's sizes differed by over a quarter at 17 of 48 sites of Ni and 12 of 44 of Ir, against 4% of all others.", "The gradients are those of the magnetic state, whose order, uneven filling of the orbitals or slight distortion can give a site a gradient or an asymmetry that the structure's symmetry forbids. Where it makes a site's atoms differ, the largest is given. An NQR line leaves out the hyperfine field of that order, which would split it."], "caution": "Some of these results are doubtful; see the notes after them.", "structure": {"cell": {"a": 3.821, "c": 11.726}, "sites": [["La", "2a", 0, 0, 0], ["Ni", "2c", 0, 0.5, 0.25], ["Ru", "2d", 0, 0.5, 0.75], ["P", "4e", 0, 0, 0.3576]], "relaxed_in": "r²SCAN", "starting_structure": "a calculated one from the Alexandria database"}, "values": {"sites": {"La": {"Vzz_1e21_V_per_m2": -2.91, "asymmetry": 0.0, "Vzz_axis": "along c", "isotope": "139La", "quadrupole_coupling_size_MHz": 14.5, "highest_NQR_line_MHz": 3.1}, "Ni": {"Vzz_1e21_V_per_m2": 0.12, "asymmetry": 0.0, "isotope": "61Ni", "quadrupole_coupling_size_MHz": 0.486, "highest_NQR_line_MHz": 0.243}, "Ru": {"Vzz_1e21_V_per_m2": -1.06, "asymmetry": 0.0, "isotope": "101Ru", "quadrupole_coupling_size_MHz": 11.8, "highest_NQR_line_MHz": 3.54}, "P": {"Vzz_1e21_V_per_m2": 1.34, "asymmetry": 0.21}}}, "ground_state": {"method": "r²SCAN", "program": "our DFT code", "energy_above_hull_meV_per_atom": 67, "magnetic_order": "ferromagnetic", "kind_of_order_is_decided_in_this_method": false}, "notes_on_the_results": {"notes": ["At Ni, Ru and P, a coarser mesh of k-points may change the gradient by up to a quarter, or by 0.04 × 10²¹ V/m² where it is small.", "The remaining notes are on the crystal's structure and ground state.", "The magnetic order is undecided, since the lowest states are too close to rank with confidence. DFT often gives a metal weak moments that the real one lacks, so this one's may not be real."]}, "run_times": {"this_property": ["Our DFT code, r²SCAN single point with electric field gradients (5 atoms, 4,608 k-points, spin-polarised): 59 s on 16 vCPUs (AMD EPYC).", "Our DFT code, r²SCAN single point with electric field gradients (5 atoms, 2,304 k-points, spin-polarised): 1.8 min on 4 vCPUs (AMD EPYC).", "Together these used 23 vCPU-minutes."]}}